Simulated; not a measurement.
{"step": "BI3* → BI2* + I*", "face": "Cu(111)", "about": "Part of a network of reactions for the thermal atomic layer deposition of Cu on itself. The slab was cut from the crystal at rev-vdW-DF2's lattice (a = 3.608 Å), and is 6.2 Å thick, with its lowest 50% of atoms held. In rev-vdW-DF2's tests of this slab with Cl, CO and an adatom, a finer k-mesh than the energies' moved an energy of adsorption by up to 0.02 eV (1.4%), a wider cell (where the site was the same) by 0.03 eV (2.2%), and more held layers by 0.04 eV (3.0%), where the percentages are of those energies' mean size.", "method": "Plane-wave PAW DFT in our DFT code. rev-vdW-DF2 made the structures and vibrations, from starts that learned potentials proposed, and r²SCAN+rVV10, optB88-vdW and RPBE are single points on those structures. optB88-vdW is close kin to rev-vdW-DF2, so their agreement shows little, and RPBE has no dispersion, so it binds large fragments too weakly. A star marks what is adsorbed. Each fragment is alone in its cell on a clean face, where a film that grows is crowded and rough. Energies are electronic, with no zero-point energy unless they say so. The slab is Cu64, with its lowest 32 atoms held, in a cell of 0.90 nm² by 22.5 Å, with a dipole correction. Its k-mesh is 2×2 shifted for structures and 4×4 shifted for energies, which are extrapolated from a Gaussian smearing of 0.2 eV. Each energy had a search for lower electronic states. rev-vdW-DF2's also tested for a magnet, and the other methods have spin only where it found one. Wavenumbers are with the slab held still, so by the reduced mass the stretch of a bond to one of its atoms is too low, by up to about half where that atom is much the lighter. Reactants and products are each at their lowest found, and apart, from runs that aren't among those timed here. Free molecules and solids were relaxed in rev-vdW-DF2 too, in cells and meshes of their own, and each method has one cutoff for them and the slab. Atoms count as bonded within 1.22 times the sum of their covalent radii plus 0.1 Å, and hollows of different stacking aren't told apart.", "search": "The learned potential PET-MAD began 18 scans and 40 guesses with the bonds half made, and refined the lowest, which it also tried at 24 other places. Another learned potential climbed from 32 copies of the lowest tops. DFT tried 3 of the lowest paths, and a lower one may exist. Moves between sites and conformers are taken to be faster than the step. One calculator jumped between all these structures, which is the likely cause of any warning on its trajectory's energy.", "known_errors": ["Against 15 barriers of small molecules on Ru, Rh, Ir and NiAl, derived from measurements (three are those of functionals that match molecular beams, one of them RPBE), the mean absolute error was 0.41 eV (46% of the mean size) in rev-vdW-DF2, 0.50 (55%) in r²SCAN+rVV10, 0.35 (39%) in optB88-vdW and 0.16 (18%) in RPBE. On average rev-vdW-DF2 put the 7 from the gas 0.56 eV (77%) too low, the 5 splittings on the surface 0.29 eV (31%) too low and the 3 recombinations 0.28 eV (22%) too high. In rev-vdW-DF2, 29 differences between them of over 0.2 eV (0.87 on average) were 58% off, and 86% had the right sign. So rev-vdW-DF2 missed our pass mark (0.2 eV and 25%, with differences under 50% off and 85% right in sign). RPBE met it. Trends between faces are barely tested. No measured case had a halogen, a precursor or a large ligand, or was on Mo or a silicide.", "A random 162 steps were searched again on PET-MAD alone, about three times as hard and from another seed. In rev-vdW-DF2 its top was over 0.1 eV lower (about 14% of a typical barrier) in 24, and that much higher in 11. Only 10 of the lower ones were converged saddles that lead to the products, and those were at most 0.5 eV lower.", "As a test of the program alone, VASP made r²SCAN+rVV10 single points on the same structures for 1099 steps of smaller fragments without spin. Its barriers differed from our DFT code's by a mean 0.004 eV (0.6% of their mean size), and by at most 0.03."], "outcome": "The top is a saddle that was converged on DFT's forces, with a negative curvature along its mode. DFT relaxations from its two sides gave the structures before and after it. Those could stop at 0.05 eV/Å, so either may be a shelf and no true minimum.", "top_above_the_reactants_eV": {"rev-vdW-DF2": 0.01, "r²SCAN+rVV10": 0.0, "optB88-vdW": 0.0, "RPBE": -0.01, "range": "0.02 eV, of values near zero (0.01 eV without RPBE)"}, "top_above_the_free_molecule_eV": {"rev-vdW-DF2": -1.91, "r²SCAN+rVV10": -2.5, "optB88-vdW": -1.84, "RPBE": -0.33, "range": "2.17 eV, 132% of their mean size (0.66 eV without RPBE)", "signs": "agree"}, "reaction_energy_eV": {"rev-vdW-DF2": -0.39, "r²SCAN+rVV10": -0.48, "optB88-vdW": -0.43, "RPBE": -0.55, "range": "0.16 eV, 35% of their mean size (0.09 eV without RPBE)", "signs": "agree"}, "rates": {"about": "By transition-state theory, at kT/h over the highest in free energy of the top and the two sides, with no tunnelling, diffusion or count of equivalent paths. Where two fragments meet, a constant is per site, and is to be multiplied by both coverages. The adsorbate's atoms vibrate harmonically on a rigid slab, with imaginary modes and those under 50 cm⁻¹ raised to that, which understates the entropy of what is loosely bound.", "°C": [200, 300, 400], "forward": {"rev-vdW-DF2_zero_point_change_to_the_top_eV": -0.01, "rev-vdW-DF2_prefactor_over_the_top_at_300_°C_per_s": "2.3e+12", "log10_rate_constant_per_s": {"rev-vdW-DF2": [12.4, 12.4, 12.4], "r²SCAN+rVV10": [12.4, 12.4, 12.4], "optB88-vdW": [12.4, 12.4, 12.4], "RPBE": [12.5, 12.5, 12.5], "range": [0.1, 0.1, 0.1], "range_without_RPBE": [0.0, 0.0, 0.0]}}, "backward": {"rev-vdW-DF2_zero_point_change_to_the_top_eV": -0.02, "rev-vdW-DF2_prefactor_over_the_top_at_300_°C_per_s": "2.4e+12", "log10_rate_constant_per_s": {"rev-vdW-DF2": [8.3, 9.0, 9.5], "r²SCAN+rVV10": [7.4, 8.3, 8.9], "optB88-vdW": [8.0, 8.8, 9.3], "RPBE": [6.8, 7.8, 8.5], "range": [1.5, 1.2, 1.0], "range_without_RPBE": [0.9, 0.7, 0.6]}}, "from_the_gas": {"about": "Of an ideal gas that is trapped at every collision, and then either leaves or takes this step, on 15 sites a nm².", "collisions_per_site_and_s_at_10_Pa": [4100.0, 3700.0, 3400.0], "log10_chance_per_collision": {"rev-vdW-DF2": [0.0, 0.0, 0.0], "r²SCAN+rVV10": [0.0, 0.0, 0.0], "optB88-vdW": [0.0, 0.0, 0.0], "RPBE": [-1.0, -1.4, -1.7], "range": [1.0, 1.4, 1.7], "range_without_RPBE": [0.0, 0.0, 0.0]}}}, "in_rev-vdW-DF2": {"apart": {"BI3*": "I to 2 Cu (×3); B to 3 Cu", "I*": "I to 3 Cu", "BI2*": "I to 1 Cu (×2); B to 3 Cu"}, "along_the_path": {"before": {"eV_against_the_top_on_the_structures_mesh": -0.01, "parting_B2–I4_Å": 2.4, "bonded": "I to 2 Cu (×2); B to 3 Cu; I to 3 Cu"}, "top": {"eV_against_the_top_on_the_structures_mesh": 0.0, "parting_B2–I4_Å": 2.58, "bonded": "I to 2 Cu; B to 3 Cu; I to 1 Cu; I to 3 Cu"}, "after": {"eV_against_the_top_on_the_structures_mesh": -0.38, "parting_B2–I4_Å": 4.24, "bonded": "I to 2 Cu; B to 3 Cu; I to 1 Cu; I to 3 Cu"}}, "at_the_top": {"bonds_to_the_slab_Å": {"I1–Cu(s)": [2.87, 2.9], "B2–Cu(s)": [2.13, 2.17, 2.2], "I3–Cu(s)": [2.84], "I4–Cu(s)": [2.76, 2.84, 2.87]}, "own_bonds_Å": {"I1–B2": 2.35, "B2–I3": 2.3, "B2–I4": 2.58}, "bader_charge_e": -0.41, "bader_charges_e": {"I1": -0.16, "B2": 0.1, "I3": -0.17, "I4": -0.18}, "work_function_eV": {"clean": 5.02, "with_it": 4.45}, "d_band_centre_of_the_bonded_atoms_when_clean_eV": -2.44, "largest_move_of_a_slab_atom_Å": 0.08, "wavenumbers_cm-1": "29i 19 23 49 53 68 73 83 106 223 374 452", "structure_Å": "I1 0.00 0.00 2.58; B2 2.13 -0.20 1.62; I3 3.27 -1.86 2.73; I4 3.35 1.92 2.41; Cu(s) 0.90 -0.99 0.01; Cu(s) -0.43 1.26 0.04; Cu(s) 3.43 -0.99 0.03; Cu(s) 2.17 1.20 0.02; Cu(s) 3.44 3.46 0.03; Cu(s) 4.77 1.24 0.01"}}, "notes": ["No barrier was sought between the gas and its adsorbed state."], "run_times": ["a search for a fragment's poses with the learned potential PET-MAD (68 atoms): 572 s on 16 vCPUs (Intel Xeon).", "a search for a step's saddles with the learned potential PET-MAD (68 atoms): 852 s on 16 vCPUs (Intel Xeon).", "rev-vdW-DF2 search for a saddle and its ends in our DFT code, with the learned potential PET-MAD choosing the steps, 2 runs (68 atoms): 350 to 600 s each on 16 vCPUs (AMD EPYC, Intel Xeon).", "rev-vdW-DF2 relaxation of a slab in our DFT code (64 atoms): 33 s on 16 vCPUs (AMD EPYC).", "rev-vdW-DF2 single point on a slab in our DFT code, with a search for lower electronic states, 3 runs (64 to 68 atoms): 61 to 493 s each on 16 vCPUs (AMD EPYC, Intel Xeon).", "r²SCAN+rVV10 single point on a slab in our DFT code, with a search for lower electronic states, 2 runs (64 to 68 atoms): 156 to 1,218 s each on 16 vCPUs (AMD EPYC, Intel Xeon).", "optB88-vdW single point on a slab in our DFT code, with a search for lower electronic states, 2 runs (64 to 68 atoms): 51 to 57 s each on 16 vCPUs (AMD EPYC).", "RPBE single point on a slab in our DFT code, with a search for lower electronic states, 2 runs (64 to 68 atoms): 42 to 64 s each on 16 vCPUs (AMD EPYC).", "searches for saddles and their ends with a learned potential, and not DFT (68 atoms): 12 s on one shared H100.", "rev-vdW-DF2 force constants of an adsorbate by finite differences in our DFT code (68 atoms): 415 s on 16 vCPUs (Intel Xeon)."]}